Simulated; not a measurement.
{"formula": "La3IrGe3", "space_group": "C2/m", "property": "band gap", "method": {"name": "HSE06, without phonons or spin–orbit coupling", "program": "dft", "known_error": "In our tests HSE06 closed several narrow gaps, of up to 0.3 eV, and an optical one of 0.75 eV. A zero can also be false where the real crystal has a lower symmetry."}, "notes": ["The remaining notes are on the crystal's structure and ground state.", "r²SCAN can give a metal moments that are too large, or that the real one lacks, and can choose the wrong order."], "caution": "The crystal's structure or ground state is in some doubt; see the notes after the results.", "values": {"band_gap_eV": 0.0}, "structure": {"cell": {"a": 11.35, "b": 4.436, "c": 14.606, "beta": 109.5}, "sites": [["La", "4i", 0.0297, 0, 0.3862], ["La", "4i", 0.1077, 0, 0.9224], ["La", "4i", 0.2447, 0, 0.2343], ["Ir", "4i", 0.2538, 0, 0.6156], ["Ge", "4i", 0.3332, 0, 0.4617], ["Ge", "4i", 0.3968, 0, 0.925], ["Ge", "4i", 0.458, 0, 0.7654]], "relaxed_in": "r²SCAN", "starting_structure": "a calculated one from the Alexandria database"}, "ground_state": {"method": "r²SCAN", "program": "dft", "energy_above_hull_meV_per_atom": 30, "band_gap_eV": 0.0, "band_gap_with_spin_orbit_eV": 0.0, "magnetic_order": "ferromagnetic", "kind_of_order_is_decided_in_this_method": false}, "notes_on_the_results": {"notes": ["Neither spin has a gap at the Fermi level in HSE06.", "The remaining notes are on the crystal's structure and ground state.", "The magnetic order is undecided, since the lowest states are too close to rank with confidence."]}, "run_times": {"this_property": ["HSE06 single point with band energies (14 atoms, 54 k-points, bands at 11 k-points, spin-polarised): 3.3 min on 16 vCPUs (AMD EPYC)."]}}